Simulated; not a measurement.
{"formula": "Hf3CoGe3", "space_group": "C2/m", "property": "orbital make-up of the electronic states", "method": {"name": "r²SCAN, with Löwdin's projections of the states", "program": "our DFT code", "known_error": "In our tests on 61 crystals, our DFT code and VASP agreed within 0.05 eV on a centre and 1 point on a share nine times in ten, but another choice of orbitals often changes a share by 10 to 60% of itself, and typically moves a centre by 0.1 eV, or by 0.3 for an early metal's d and 0.7 for a metal's p."}, "notes": ["Our DFT code projects the states on free atoms' orbitals, made orthogonal by Löwdin's method, and our own script averages over energy, so counts and shares are approximate.", "A shell's centre is the mean energy of the middle 80% of its filled states, over all its element's atoms, and its marks are the means around their 10% and 90% points. Its count includes its share of the bonds, so a formally empty shell has one too.", "Energies are from the Fermi level, and states are counted down to −12 eV, or −17 for Hf 5d, Ge 4s and Ge 4p. A shell may have gaps between its marks, so its centre is a mean and needn't be a level. Weight in a distant band can pull a mark far out, and the centre too.", "Densities of states are of both spins, and are converged to about 5%, except beside narrow peaks and in dips. Those at the Fermi level are averaged over about 0.1 eV, so beside a steep edge they take in its tail.", "The rest of the states lies in shells that aren't named, such as most elements' outer s, or in no orbital, as between the atoms. Most metals' empty p shells aren't projected on, so their neighbours' counts and shares take in part of that weight.", "These states are calculated without spin–orbit coupling, which would split Hf 5d.", "The remaining notes are on the crystal's structure and ground state.", "r²SCAN puts the magnetic metals Cr, Fe and Co too low in energy beside many of their compounds, so one that has been made can seem unstable, most of all where that element is among its competing phases."], "structure": {"cell": {"a": 9.81, "b": 3.862, "c": 13.246, "beta": 109.9}, "sites": [["Hf", "4i", 0.0157, 0, 0.3807], ["Hf", "4i", 0.1035, 0, 0.922], ["Hf", "4i", 0.2379, 0, 0.2345], ["Co", "4i", 0.2623, 0, 0.6184], ["Ge", "4i", 0.3512, 0, 0.4635], ["Ge", "4i", 0.3763, 0, 0.924], ["Ge", "4i", 0.4835, 0, 0.7637]], "relaxed_in": "r²SCAN", "starting_structure": "a calculated one from the Alexandria database"}, "values": {"filled_shells": {"Hf 5d": {"electrons_per_atom": 3.1, "centre_eV": -2.64, "lower_mark_eV": -7.4, "upper_mark_eV": -0.5}, "Co 3d": {"electrons_per_atom": 8.0, "centre_eV": -1.87, "lower_mark_eV": -3.6, "upper_mark_eV": -0.7}, "Ge 4s": {"electrons_per_atom": 1.3, "centre_eV": -9.59, "lower_mark_eV": -11.7, "upper_mark_eV": -5.4}, "Ge 4p": {"electrons_per_atom": 3.0, "centre_eV": -3.8, "lower_mark_eV": -7.1, "upper_mark_eV": -1.5}}, "states_at_the_fermi_level_per_eV_per_atom": 0.39, "mean_states_per_eV_per_atom_in_ranges_from_the_fermi_level": {"−1.5 to 0 eV": 0.69, "−0.3 to 0 eV": 0.41, "0 to 0.3 eV": 0.36, "0 to 1.5 eV": 0.45}, "shares_at_the_fermi_level_percent": {"Hf 5d": 55, "Co 3d": 27, "Ge 4p": 12, "Ge 4s": 1, "the rest": 5}, "states_at_the_fermi_level_per_eV_per_atom_of_its_element": {"Hf 5d": 0.51, "Co 3d": 0.75, "Ge 4s": 0.009, "Ge 4p": 0.11}}, "ground_state": {"method": "r²SCAN", "program": "our DFT code", "energy_above_hull_meV_per_atom": 4, "magnetic_order": "none"}, "notes_on_the_results": {"notes": ["Within 1.5 eV of the Fermi level the density of states, per eV and atom and averaged over about 0.1 eV, is highest (1.05) at −1.25 eV. Within 1.5 eV of the Fermi level it is lowest (0.31) at +0.30 eV."]}, "run_times": {"this_property": ["Our DFT code, r²SCAN single point with density of states (14 atoms, 10×10×10 k-mesh, 19×19×19 k-mesh for the density of states): 6.8 min on 16 vCPUs (AMD EPYC)."]}}